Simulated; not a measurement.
{"material": "amorphous La₀.₇Sc₀.₃O₁.₅ on InGaAs₂", "family": "amorphous insulators on silicon, germanium and other cubic channels", "design": {"channel": "InGaAs2", "host": "La", "guest": "Sc", "share": 0.3, "nitrogen": 0}, "what": "one periodic stack of amorphous La₀.₇Sc₀.₃O₁.₅ and InGaAs₂(001), with two interfaces", "formula": "Ga24In24La35Sc15As40O87", "method": "A stack is periodic, with two abrupt interfaces on InGaAs₂(001), and has no native oxide, interlayer, hydrogen or fixed charge. Both of the channel's faces end in Ga and In. The insulator has just enough extra anions to take the electrons of the faces' cut bonds. The channel is an unstrained, ordered cell of eight atoms, and not a random alloy. The insulator was melted and quenched between the faces by the learned potential PET-MAD, with every mass set to 25 u, under restraints that keep the channel whole, its back bonds free of anions, the anions apart and the film unpolarised. Then r²SCAN relaxed it for up to about eight steps at one k-point, with the channel's inner planes held, and lined up the two sides by the potentials at their atoms. The insulator's edges are medians over 6 cells of the glass alone, which PET-MAD quenched and r²SCAN relaxed. They are from PBE0 with 1/ε∞ of exact exchange, in one snapshot of PET-MAD's zero-point and 300 K vibrations. The channel's edges are HSE06's at r²SCAN's lattice, with the valence edge raised as spin–orbit coupling raises r²SCAN's. The code is our DFT code, but for the channel's lattice and spin–orbit shift and the glass's ε∞, which are VASP's.", "check_against_measurements": {"summary": "This method failed its check, against internal photoemission from one group on 12 channels and photoemission from seven groups on silicon. Between channels, a change in the insulator's conduction edge over the channel's valence edge was 0.68 eV off (root mean square), where 0.5 was allowed and predicting no change gives 0.70. A change of insulator was 0.69 eV off for electrons, against 0.64, and 0.87 for holes, against 0.92. Without silica, both were about twice as far off as predicting no change. Against internal photoemission, the conduction edges of insulators other than silica lay 0.5 eV too low on silicon, on average, and 0.5 eV too high on germanium. Barriers for holes were 0.7 eV too high on average, and Al₂O₃'s and HfO₂'s on silicon 0.9 to 2.3 eV too high. Nine of the alloy channels weren't compared, SiGe among them. The channel's gap, which the barrier for electrons subtracts, is unchecked, as are the density, the permittivity and the bonds.", "properties": {}}, "caveats": ["The potential feels no long-range field, and it sets where the ions near the interface end up, and so the interface's dipole. Melting eight pairs again in r²SCAN moved their mean barriers by up to 0.7 eV, and the standard errors leave that out.", "A stack has a gap if r²SCAN gives it over 0.3 eV at its one k-point. The others are averaged in, and the mean is unsound if they are the majority.", "By our own rule, a cell is partly crystallised if its cations' strongest Bragg peak is over half a perfect crystal's. Glassy ones have 0.15 to 0.4 of it, and some lie between.", "The hybrid's gaps of these glasses can miss those of real films by about 2 eV either way. Silica's is 9.9 eV against a measured 8.9 (Afanas'ev and Stesmans, 2000)."], "this_stack": {"electron_barrier_ev": 2.294, "hole_barrier_ev": 2.359, "r2scan_gap_at_one_k_point_ev": 1.518}, "mean_of_all_stacks": {"electron_barrier_ev": 2.641, "hole_barrier_ev": 2.011, "percent_with_a_gap": 100.0}, "partly_crystallised": false, "strongest_bragg_peak_of_the_cations": 0.189, "mean_atom_of_the_channel_faces": {"bonds_to_insulator_anions": 2.062, "bonds_to_insulator_cations": 0.062, "bonds_along_the_face": 0.0, "share_with_under_four_bonds": 0.0}, "largest_force_left_ev_angstrom": 0.086, "quench_ps": 13.8, "structure_from_learned_potential": {"lattice_angstrom": [[11.782, 0.0, 0.0], [0.0, 11.782, 0.0], [0.0, 0.0, 32.836]], "sites_fractional": [["Ga", 0.978, 0.9872, 0.4577], ["In", 0.2892, 0.2665, 0.4607], ["Ga", 0.018, 0.5023, 0.4389], ["In", 0.2337, 0.7191, 0.4484], ["Ga", 0.5383, 0.9978, 0.4505], ["In", 0.7348, 0.2286, 0.4465], ["Ga", 0.5042, 0.4795, 0.4489], ["In", 0.7808, 0.7666, 0.4505], ["As", 0.1353, 0.3607, 0.405], ["As", 0.3939, 0.1201, 0.4112], ["As", 0.1135, 0.8767, 0.4105], ["As", 0.3953, 0.622, 0.4067], ["As", 0.6188, 0.3681, 0.4018], ["As", 0.8922, 0.1226, 0.4063], ["As", 0.6306, 0.8679, 0.4033], ["As", 0.8887, 0.6277, 0.4016], ["Ga", 0.0069, 0.2518, 0.3598], ["In", 0.2514, 0.0025, 0.3629], ["Ga", 0.0033, 0.7559, 0.3592], ["In", 0.2533, 0.4998, 0.3595], ["Ga", 0.4955, 0.2443, 0.3595], ["In", 0.7557, 0.0035, 0.3586], ["Ga", 0.5028, 0.7501, 0.3593], ["In", 0.7514, 0.5017, 0.3583], ["As", 0.1151, 0.125, 0.314], ["As", 0.385, 0.375, 0.314], ["As", 0.1151, 0.625, 0.314], ["As", 0.385, 0.875, 0.314], ["As", 0.6151, 0.125, 0.314], ["As", 0.885, 0.375, 0.314], ["As", 0.6151, 0.625, 0.314], ["As", 0.885, 0.875, 0.314], ["Ga", 0.0, 0.0, 0.2691], ["In", 0.25, 0.25, 0.2691], ["Ga", 0.0, 0.5, 0.2691], ["In", 0.25, 0.75, 0.2691], ["Ga", 0.5, 0.0, 0.2691], ["In", 0.75, 0.25, 0.2691], ["Ga", 0.5, 0.5, 0.2691], ["In", 0.75, 0.75, 0.2691], ["As", 0.1151, 0.375, 0.2243], ["As", 0.385, 0.125, 0.2243], ["As", 0.1151, 0.875, 0.2243], ["As", 0.385, 0.625, 0.2243], ["As", 0.6151, 0.375, 0.2243], ["As", 0.885, 0.125, 0.2243], ["As", 0.6151, 0.875, 0.2243], ["As", 0.885, 0.625, 0.2243], ["Ga", 0.0, 0.25, 0.1794], ["In", 0.25, 0.0, 0.1794], ["Ga", 0.0, 0.75, 0.1794], ["In", 0.25, 0.5, 0.1794], ["Ga", 0.5, 0.25, 0.1794], ["In", 0.75, 0.0, 0.1794], ["Ga", 0.5, 0.75, 0.1794], ["In", 0.75, 0.5, 0.1794], ["As", 0.1151, 0.125, 0.1346], ["As", 0.385, 0.375, 0.1346], ["As", 0.1151, 0.625, 0.1346], ["As", 0.385, 0.875, 0.1346], ["As", 0.6151, 0.125, 0.1346], ["As", 0.885, 0.375, 0.1346], ["As", 0.6151, 0.625, 0.1346], ["As", 0.885, 0.875, 0.1346], ["Ga", 0.9996, 0.0029, 0.0888], ["In", 0.2476, 0.2517, 0.0892], ["Ga", 0.0015, 0.5013, 0.0912], ["In", 0.2545, 0.7474, 0.088], ["Ga", 0.5002, 0.9972, 0.0905], ["In", 0.7472, 0.2518, 0.0891], ["Ga", 0.4995, 0.4997, 0.0884], ["In", 0.7493, 0.7528, 0.0892], ["As", 0.1167, 0.3838, 0.0445], ["As", 0.38, 0.1165, 0.0451], ["As", 0.1285, 0.8869, 0.0442], ["As", 0.3863, 0.6187, 0.0396], ["As", 0.6128, 0.3772, 0.042], ["As", 0.879, 0.1244, 0.0435], ["As", 0.6094, 0.8729, 0.0432], ["As", 0.8979, 0.6343, 0.0462], ["Ga", 0.9796, 0.2744, 0.0041], ["In", 0.2813, 0.9766, 0.9927], ["Ga", 0.0341, 0.7448, 0.0029], ["In", 0.2279, 0.5211, 0.9941], ["Ga", 0.5067, 0.2262, 0.0029], ["In", 0.7255, 0.0157, 0.9996], ["Ga", 0.4877, 0.7582, 0.9959], ["In", 0.7716, 0.4975, 0.0056], ["O", 0.1408, 0.6527, 0.6046], ["O", 0.1422, 0.9158, 0.807], ["O", 0.9907, 0.8328, 0.8721], ["O", 0.988, 0.8135, 0.9554], ["La", 0.7451, 0.5815, 0.6329], ["La", 0.1696, 0.7983, 0.9172], ["La", 0.5205, 0.773, 0.7216], ["La", 0.0931, 0.6688, 0.535], ["O", 0.536, 0.6875, 0.864], ["O", 0.7885, 0.4356, 0.7507], ["O", 0.8737, 0.8906, 0.4825], ["La", 0.5842, 0.478, 0.73], ["Sc", 0.8235, 0.8217, 0.5447], ["O", 0.4691, 0.3279, 0.5977], ["O", 0.7501, 0.5862, 0.868], ["O", 0.1933, 0.8565, 0.6566], ["La", 0.7871, 0.4973, 0.519], ["La", 0.0464, 0.699, 0.8145], ["O", 0.2773, 0.7199, 0.5105], ["O", 0.0003, 0.8356, 0.7117], ["O", 0.1503, 0.6695, 0.9746], ["O", 0.3332, 0.118, 0.7953], ["O", 0.9292, 0.5896, 0.659], ["O", 0.5862, 0.525, 0.494], ["O", 0.5035, 0.0366, 0.7219], ["La", 0.3577, 0.6884, 0.819], ["O", 0.0019, 0.4983, 0.8172], ["O", 0.7743, 0.2285, 0.9138], ["O", 0.006, 0.3343, 0.8858], ["O", 0.1728, 0.049, 0.5841], ["La", 0.5792, 0.2062, 0.9097], ["O", 0.5963, 0.4212, 0.8974], ["O", 0.0359, 0.2194, 0.6739], ["O", 0.8869, 0.1115, 0.5733], ["O", 0.2355, 0.0219, 0.9331], ["O", 0.1505, 0.0507, 0.709], ["Sc", 0.6186, 0.5903, 0.9118], ["O", 0.019, 0.0724, 0.5026], ["O", 0.9752, 0.5183, 0.5561], ["Sc", 0.663, 0.0922, 0.7084], ["O", 0.4905, 0.9002, 0.4908], ["O", 0.2689, 0.2619, 0.8691], ["La", 0.8318, 0.7866, 0.9171], ["O", 0.0568, 0.2851, 0.586], ["O", 0.8109, 0.1403, 0.6633], ["O", 0.5706, 0.7203, 0.9495], ["O", 0.4995, 0.053, 0.869], ["La", 0.8213, 0.7769, 0.7332], ["O", 0.7161, 0.8552, 0.8611], ["O", 0.4294, 0.2579, 0.9553], ["O", 0.5688, 0.3244, 0.7996], ["O", 0.3852, 0.8496, 0.9671], ["O", 0.4453, 0.6159, 0.7539], ["La", 0.7637, 0.9757, 0.6259], ["O", 0.1945, 0.2829, 0.5126], ["O", 0.1054, 0.605, 0.4673], ["O", 0.3343, 0.8491, 0.8713], ["La", 0.2675, 0.5462, 0.7253], ["O", 0.8081, 0.7729, 0.6072], ["O", 0.2237, 0.4383, 0.9391], ["O", 0.9002, 0.2225, 0.7586], ["O", 0.8495, 0.6843, 0.7962], ["O", 0.594, 0.0783, 0.6482], ["La", 0.9179, 0.103, 0.9194], ["O", 0.4114, 0.1717, 0.5347], ["Sc", 0.8365, 0.5151, 0.8018], ["O", 0.4386, 0.8592, 0.6667], ["Sc", 0.7549, 0.1136, 0.5322], ["La", 0.2013, 0.8804, 0.7396], ["La", 0.0051, 0.2824, 0.5165], ["O", 0.9291, 0.4243, 0.4746], ["La", 0.2635, 0.0448, 0.8559], ["O", 0.7862, 0.3589, 0.8305], ["O", 0.61, 0.132, 0.9758], ["O", 0.759, 0.9433, 0.6998], ["La", 0.9493, 0.0518, 0.7124], ["Sc", 0.4443, 0.0239, 0.666], ["O", 0.4555, 0.8307, 0.5736], ["La", 0.0091, 0.7739, 0.6402], ["Sc", 0.756, 0.9703, 0.8123], ["O", 0.8625, 0.3606, 0.6379], ["O", 0.6529, 0.8369, 0.7805], ["O", 0.4132, 0.3809, 0.4776], ["O", 0.1758, 0.6603, 0.867], ["Sc", 0.7281, 0.2655, 0.772], ["O", 0.6972, 0.4482, 0.5783], ["O", 0.8956, 0.9306, 0.783], ["O", 0.3896, 0.8515, 0.772], ["La", 0.2348, 0.2388, 0.9389], ["La", 0.2718, 0.2314, 0.5792], ["O", 0.7773, 0.2732, 0.5071], ["O", 0.1955, 0.691, 0.7694], ["La", 0.5061, 0.8684, 0.9012], ["La", 0.2289, 0.261, 0.6927], ["La", 0.5049, 0.0048, 0.5487], ["O", 0.2598, 0.3835, 0.6339], ["O", 0.0471, 0.1946, 0.9628], ["La", 0.5402, 0.3261, 0.5335], ["O", 0.5819, 0.4581, 0.6583], ["La", 0.4924, 0.0108, 0.7911], ["La", 0.3693, 0.3122, 0.8024], ["O", 0.3079, 0.4906, 0.8216], ["O", 0.6379, 0.0977, 0.4792], ["Sc", 0.9384, 0.2084, 0.6244], ["O", 0.1154, 0.4251, 0.7077], ["O", 0.6426, 0.1708, 0.5689], ["O", 0.0718, 0.0951, 0.8618], ["O", 0.3705, 0.6019, 0.669], ["La", 0.169, 0.4591, 0.8714], ["O", 0.3111, 0.118, 0.6474], ["O", 0.8574, 0.0762, 0.8462], ["O", 0.4216, 0.5849, 0.5821], ["O", 0.9952, 0.8397, 0.5589], ["La", 0.3337, 0.7417, 0.6202], ["La", 0.0618, 0.4682, 0.6181], ["Sc", 0.68, 0.7119, 0.8259], ["O", 0.3581, 0.3686, 0.7343], ["La", 0.9696, 0.2461, 0.8268], ["La", 0.6562, 0.2879, 0.6309], ["O", 0.7582, 0.5732, 0.9481], ["La", 0.8391, 0.4108, 0.9098], ["O", 0.7153, 0.949, 0.5539], ["O", 0.6491, 0.5585, 0.7968], ["Sc", 0.9978, 0.9624, 0.8327], ["Sc", 0.162, 0.016, 0.6455], ["Sc", 0.0268, 0.0083, 0.5609], ["O", 0.6767, 0.6548, 0.7007], ["Sc", 0.4194, 0.4722, 0.627], ["La", 0.4688, 0.6991, 0.5231], ["O", 0.9879, 0.9898, 0.6357], ["O", 0.8809, 0.3758, 0.9799], ["O", 0.6601, 0.2646, 0.7159], ["O", 0.7865, 0.9622, 0.9433], ["O", 0.7641, 0.698, 0.5105], ["La", 0.929, 0.3767, 0.7059], ["O", 0.6835, 0.0935, 0.7753], ["Sc", 0.6322, 0.438, 0.8377]]}, "structure_after_r2scan": {"lattice_angstrom": [[11.782, 0.0, 0.0], [0.0, 11.782, 0.0], [0.0, 0.0, 32.836]], "sites_fractional": [["Ga", 0.9709, 0.9794, 0.4559], ["In", 0.3069, 0.2406, 0.4711], ["Ga", 0.0209, 0.5016, 0.4404], ["In", 0.2341, 0.723, 0.4493], ["Ga", 0.5345, 0.9947, 0.4481], ["In", 0.7237, 0.2287, 0.4438], ["Ga", 0.494, 0.4842, 0.4476], ["In", 0.7692, 0.7618, 0.4495], ["As", 0.1336, 0.3534, 0.4075], ["As", 0.3924, 0.1186, 0.4102], ["As", 0.1106, 0.8745, 0.4094], ["As", 0.3885, 0.6241, 0.4048], ["As", 0.6115, 0.3718, 0.4006], ["As", 0.8889, 0.1243, 0.4061], ["As", 0.6267, 0.8649, 0.4014], ["As", 0.8867, 0.6245, 0.4026], ["Ga", 0.0066, 0.2544, 0.3601], ["In", 0.2488, 0.0007, 0.363], ["Ga", 0.0012, 0.7528, 0.3596], ["In", 0.2468, 0.4937, 0.3608], ["Ga", 0.4935, 0.2444, 0.3592], ["In", 0.7549, 0.0029, 0.3588], ["Ga", 0.4997, 0.7483, 0.3585], ["In", 0.7509, 0.5007, 0.3586], ["As", 0.1151, 0.125, 0.314], ["As", 0.385, 0.375, 0.314], ["As", 0.1151, 0.625, 0.314], ["As", 0.385, 0.875, 0.314], ["As", 0.6151, 0.125, 0.314], ["As", 0.885, 0.375, 0.314], ["As", 0.6151, 0.625, 0.314], ["As", 0.885, 0.875, 0.314], ["Ga", 0.0, 0.0, 0.2691], ["In", 0.25, 0.25, 0.2691], ["Ga", 0.0, 0.5, 0.2691], ["In", 0.25, 0.75, 0.2691], ["Ga", 0.5, 0.0, 0.2691], ["In", 0.75, 0.25, 0.2691], ["Ga", 0.5, 0.5, 0.2691], ["In", 0.75, 0.75, 0.2691], ["As", 0.1151, 0.375, 0.2243], ["As", 0.385, 0.125, 0.2243], ["As", 0.1151, 0.875, 0.2243], ["As", 0.385, 0.625, 0.2243], ["As", 0.6151, 0.375, 0.2243], ["As", 0.885, 0.125, 0.2243], ["As", 0.6151, 0.875, 0.2243], ["As", 0.885, 0.625, 0.2243], ["Ga", 0.0, 0.25, 0.1794], ["In", 0.25, 0.0, 0.1794], ["Ga", 0.0, 0.75, 0.1794], ["In", 0.25, 0.5, 0.1794], ["Ga", 0.5, 0.25, 0.1794], ["In", 0.75, 0.0, 0.1794], ["Ga", 0.5, 0.75, 0.1794], ["In", 0.75, 0.5, 0.1794], ["As", 0.1151, 0.125, 0.1346], ["As", 0.385, 0.375, 0.1346], ["As", 0.1151, 0.625, 0.1346], ["As", 0.385, 0.875, 0.1346], ["As", 0.6151, 0.125, 0.1346], ["As", 0.885, 0.375, 0.1346], ["As", 0.6151, 0.625, 0.1346], ["As", 0.885, 0.875, 0.1346], ["Ga", 0.9982, 0.0038, 0.0886], ["In", 0.2453, 0.2539, 0.0889], ["Ga", 0.0007, 0.5017, 0.0908], ["In", 0.2527, 0.7494, 0.0872], ["Ga", 0.4989, 0.9979, 0.0902], ["In", 0.7447, 0.2539, 0.0889], ["Ga", 0.4977, 0.5015, 0.0878], ["In", 0.748, 0.7538, 0.089], ["As", 0.1149, 0.3858, 0.0435], ["As", 0.3749, 0.115, 0.0457], ["As", 0.1238, 0.8878, 0.0434], ["As", 0.3849, 0.6217, 0.0383], ["As", 0.608, 0.3768, 0.0416], ["As", 0.8774, 0.127, 0.0438], ["As", 0.6091, 0.8754, 0.0428], ["As", 0.8946, 0.6334, 0.0462], ["Ga", 0.9742, 0.2781, 0.0036], ["In", 0.2744, 0.9809, 0.9914], ["Ga", 0.0274, 0.7444, 0.0025], ["In", 0.2244, 0.5249, 0.9923], ["Ga", 0.4984, 0.2259, 0.0028], ["In", 0.7212, 0.023, 0.9994], ["Ga", 0.4855, 0.7657, 0.9948], ["In", 0.7658, 0.4989, 0.0051], ["O", 0.132, 0.6602, 0.6028], ["O", 0.1247, 0.9222, 0.805], ["O", 0.9756, 0.8404, 0.8717], ["O", 0.9742, 0.8085, 0.9554], ["La", 0.7365, 0.5878, 0.6307], ["La", 0.1533, 0.8031, 0.916], ["La", 0.5022, 0.7778, 0.7217], ["La", 0.08, 0.6796, 0.5342], ["O", 0.5207, 0.6919, 0.8627], ["O", 0.7742, 0.4413, 0.7499], ["O", 0.8727, 0.8769, 0.48], ["La", 0.571, 0.4846, 0.729], ["Sc", 0.8086, 0.8209, 0.5443], ["O", 0.4481, 0.3358, 0.5957], ["O", 0.7349, 0.5912, 0.8671], ["O", 0.1719, 0.8724, 0.6511], ["La", 0.7799, 0.5069, 0.5195], ["La", 0.0299, 0.7072, 0.8133], ["O", 0.2734, 0.7268, 0.5112], ["O", 0.981, 0.8511, 0.7082], ["O", 0.145, 0.6731, 0.974], ["O", 0.3147, 0.1265, 0.7939], ["O", 0.9119, 0.6064, 0.6614], ["O", 0.5731, 0.5311, 0.4931], ["O", 0.4828, 0.0515, 0.7206], ["La", 0.3404, 0.696, 0.8183], ["O", 0.9856, 0.5067, 0.8177], ["O", 0.7602, 0.2331, 0.9123], ["O", 0.9911, 0.3384, 0.8848], ["O", 0.147, 0.073, 0.5825], ["La", 0.566, 0.2105, 0.9091], ["O", 0.5817, 0.4256, 0.8963], ["O", 0.0234, 0.223, 0.6675], ["O", 0.8798, 0.1349, 0.5667], ["O", 0.2246, 0.0248, 0.9323], ["O", 0.1318, 0.0606, 0.7078], ["Sc", 0.6055, 0.5943, 0.9107], ["O", 0.0116, 0.0647, 0.5001], ["O", 0.928, 0.5747, 0.5635], ["Sc", 0.6434, 0.0986, 0.7067], ["O", 0.482, 0.904, 0.4894], ["O", 0.2535, 0.2694, 0.8672], ["La", 0.8157, 0.7915, 0.917], ["O", 0.0374, 0.3153, 0.5823], ["O", 0.7935, 0.1536, 0.6589], ["O", 0.5667, 0.7297, 0.9477], ["O", 0.4859, 0.0591, 0.8674], ["La", 0.8063, 0.781, 0.7304], ["O", 0.702, 0.8602, 0.8599], ["O", 0.4178, 0.2588, 0.9561], ["O", 0.5558, 0.3301, 0.7983], ["O", 0.3825, 0.8573, 0.967], ["O", 0.4296, 0.6212, 0.7543], ["La", 0.7434, 0.9853, 0.6234], ["O", 0.1836, 0.2843, 0.512], ["O", 0.1046, 0.6113, 0.4668], ["O", 0.3195, 0.8541, 0.8702], ["La", 0.2507, 0.5498, 0.7265], ["O", 0.7851, 0.7836, 0.6066], ["O", 0.2149, 0.444, 0.9372], ["O", 0.8848, 0.2258, 0.7567], ["O", 0.8331, 0.6895, 0.7943], ["O", 0.573, 0.0823, 0.6466], ["La", 0.9079, 0.1095, 0.9182], ["O", 0.3934, 0.1801, 0.5266], ["Sc", 0.8216, 0.5209, 0.8012], ["O", 0.4068, 0.8684, 0.6706], ["Sc", 0.7407, 0.1248, 0.5297], ["La", 0.1868, 0.8894, 0.7372], ["La", 0.996, 0.272, 0.5132], ["O", 0.9368, 0.4378, 0.4814], ["La", 0.2467, 0.0472, 0.8538], ["O", 0.772, 0.3638, 0.8293], ["O", 0.6014, 0.1337, 0.9754], ["O", 0.7413, 0.9524, 0.6975], ["La", 0.929, 0.0574, 0.7101], ["Sc", 0.4225, 0.032, 0.6654], ["O", 0.4459, 0.8475, 0.5749], ["La", 0.9912, 0.7856, 0.6367], ["Sc", 0.7399, 0.9749, 0.8107], ["O", 0.845, 0.3758, 0.6364], ["O", 0.6359, 0.843, 0.7795], ["O", 0.4055, 0.3842, 0.4758], ["O", 0.1593, 0.6662, 0.8661], ["Sc", 0.7112, 0.2698, 0.7711], ["O", 0.6778, 0.4502, 0.5758], ["O", 0.8786, 0.9331, 0.7816], ["O", 0.3728, 0.8591, 0.7723], ["La", 0.2235, 0.2442, 0.937], ["La", 0.255, 0.2475, 0.5796], ["O", 0.7592, 0.2843, 0.5034], ["O", 0.1755, 0.701, 0.7663], ["La", 0.4922, 0.8738, 0.8997], ["La", 0.2112, 0.2679, 0.6918], ["La", 0.4923, 0.0152, 0.5456], ["O", 0.243, 0.3937, 0.6329], ["O", 0.0396, 0.1973, 0.9622], ["La", 0.532, 0.3447, 0.5333], ["O", 0.5641, 0.4631, 0.6573], ["La", 0.4759, 0.0198, 0.7897], ["La", 0.3556, 0.3183, 0.8021], ["O", 0.2816, 0.4958, 0.8167], ["O", 0.6324, 0.0966, 0.476], ["Sc", 0.9219, 0.2256, 0.6197], ["O", 0.0949, 0.4314, 0.705], ["O", 0.627, 0.1772, 0.5672], ["O", 0.0563, 0.0977, 0.8615], ["O", 0.3508, 0.6093, 0.6689], ["La", 0.1521, 0.4648, 0.8695], ["O", 0.2922, 0.1281, 0.6452], ["O", 0.8422, 0.0823, 0.8436], ["O", 0.4165, 0.5968, 0.5829], ["O", 0.9799, 0.8446, 0.5586], ["La", 0.3187, 0.7519, 0.6201], ["La", 0.0469, 0.4851, 0.6203], ["Sc", 0.6651, 0.718, 0.8245], ["O", 0.3384, 0.3712, 0.7339], ["La", 0.9522, 0.2502, 0.8257], ["La", 0.6382, 0.2943, 0.6305], ["O", 0.7447, 0.5739, 0.9478], ["La", 0.8247, 0.4152, 0.909], ["O", 0.7125, 0.9589, 0.5504], ["O", 0.6348, 0.5635, 0.7959], ["Sc", 0.9806, 0.9682, 0.8312], ["Sc", 0.1383, 0.0323, 0.6435], ["Sc", 0.0073, 0.0138, 0.5601], ["O", 0.6592, 0.6619, 0.6992], ["Sc", 0.4047, 0.4821, 0.627], ["La", 0.4663, 0.7067, 0.5246], ["O", 0.9649, 0.998, 0.6303], ["O", 0.8755, 0.3788, 0.9792], ["O", 0.6475, 0.2712, 0.7141], ["O", 0.779, 0.9692, 0.9429], ["O", 0.7317, 0.7063, 0.5096], ["La", 0.9088, 0.3773, 0.7047], ["O", 0.6671, 0.0987, 0.7733], ["Sc", 0.6185, 0.4433, 0.8368]]}, "definitions": "The barrier for holes is the channel's valence edge less the insulator's, and that for electrons is the insulator's conduction edge less the channel's. By our own rule, the glass's valence edge passes over one filled level for every 20 anions, which in oxides usually puts it 0.2 to 0.7 eV under the highest, and with nitrogen can put it further. Its conduction edge passes over up to as many empty levels that are spread over fewer than ten atoms.", "run_times": ["r²SCAN and HSE06 on the channel's crystal in our DFT code (8 atoms): 279 s on 16 vCPUs (AMD EPYC).", "melt, quench and vibrations of the glass with PET-MAD, 6 runs (100 atoms): 1,691 to 1,967 s each on 4 vCPUs (AMD EPYC).", "r²SCAN relaxation of the glass in our DFT code, 6 runs (100 atoms): 163 to 811 s each on 16 vCPUs (AMD EPYC, Intel Xeon).", "levels of the glass in our DFT code, once with HSE06 and twice with dielectric-dependent PBE0, 6 runs (100 atoms): 260 to 1,423 s each on 16 vCPUs (AMD EPYC, Intel Xeon).", "melt and quench of the insulator on the channel with PET-MAD, 10 runs (225 atoms): 645 to 1,132 s each on 16 vCPUs (AMD EPYC, Intel Xeon).", "r²SCAN relaxation of the stack in our DFT code, 10 runs (225 atoms): 244 to 1,208 s each on 16 vCPUs (AMD EPYC, Intel Xeon)."]}